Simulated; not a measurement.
{"step": "CH3N(C)CH2CN(CH2)CH3* → CH3N(C)CH2CN(CH)CH3* + H*", "face": "Ni(111)", "about": "Part of a network of reactions for the thermal atomic layer deposition of Ni on itself. The slab was cut from the crystal at rev-vdW-DF2's lattice (a = 3.497 Å), and is 6.1 Å thick, with its lowest 50% of atoms held. It's a magnet in rev-vdW-DF2, with up to 0.7 μB on an atom, and the learned potentials that proposed its structures take no spin. In rev-vdW-DF2's tests of this slab with Cl, CO and an adatom, a finer k-mesh than the energies' moved an energy of adsorption by up to 0.01 eV (0.8%), a wider cell (where the site was the same) by 0.007 eV (0.4%), and more held layers by 0.01 eV (0.6%), where the percentages are of those energies' mean size. r²SCAN+rVV10 makes the clean slab a stronger magnet than rev-vdW-DF2 does (0.81 μB an atom against 0.65), and can stand apart on it: counted from CH₄ and H₂, it puts a C atom 0.48 eV higher, against at most 0.13 on the pure metals without spin.", "method": "Plane-wave PAW DFT in our DFT code. rev-vdW-DF2 made the structures and vibrations, from starts that learned potentials proposed, and r²SCAN+rVV10, optB88-vdW and RPBE are single points on those structures. optB88-vdW is close kin to rev-vdW-DF2, so their agreement shows little, and RPBE has no dispersion, so it binds large fragments too weakly. A star marks what is adsorbed. Each fragment is alone in its cell on a clean face, where a film that grows is crowded and rough. Energies are electronic, with no zero-point energy unless they say so. The slab is Ni64, with its lowest 32 atoms held, in a cell of 0.85 nm² by 22.5 Å, with a dipole correction. Its k-mesh is 2×2 shifted for structures and 3×3 shifted for energies, which are extrapolated from a Gaussian smearing of 0.2 eV. Each energy had a search for lower electronic states. rev-vdW-DF2's also tested for a magnet, and the other methods have spin only where it found one. Wavenumbers are with the slab held still, so by the reduced mass the stretch of a bond to one of its atoms is too low, by up to about half where that atom is much the lighter. Reactants and products are each at their lowest found, and apart, from runs that aren't among those timed here. Atoms count as bonded within 1.22 times the sum of their covalent radii plus 0.1 Å, and hollows of different stacking aren't told apart.", "search": "The learned potential PET-MAD began 18 scans and 40 guesses with the bonds half made, and refined the lowest, which it also tried at 24 other places. Another learned potential climbed from 32 copies of the lowest tops. DFT tried 3 of the lowest paths, and a lower one may exist. Moves between sites and conformers are taken to be faster than the step. One calculator jumped between all these structures, which is the likely cause of any warning on its trajectory's energy.", "known_errors": ["Against 15 barriers of small molecules on Ru, Rh, Ir and NiAl, derived from measurements (three are those of functionals that match molecular beams, one of them RPBE), the mean absolute error was 0.41 eV (46% of the mean size) in rev-vdW-DF2, 0.50 (55%) in r²SCAN+rVV10, 0.35 (39%) in optB88-vdW and 0.16 (18%) in RPBE. On average rev-vdW-DF2 put the 7 from the gas 0.56 eV (77%) too low, the 5 splittings on the surface 0.29 eV (31%) too low and the 3 recombinations 0.28 eV (22%) too high. In rev-vdW-DF2, 29 differences between them of over 0.2 eV (0.87 on average) were 58% off, and 86% had the right sign. So rev-vdW-DF2 missed our pass mark (0.2 eV and 25%, with differences under 50% off and 85% right in sign). RPBE met it. Trends between faces are barely tested. No measured case had a halogen, a precursor or a large ligand, or was on Mo or a silicide.", "A random 162 steps were searched again on PET-MAD alone, about three times as hard and from another seed. In rev-vdW-DF2 its top was over 0.1 eV lower (about 14% of a typical barrier) in 24, and that much higher in 11. Only 10 of the lower ones were converged saddles that lead to the products, and those were at most 0.5 eV lower.", "As a test of the program alone, VASP made r²SCAN+rVV10 single points on the same structures for 1099 steps of smaller fragments without spin. Its barriers differed from our DFT code's by a mean 0.004 eV (0.6% of their mean size), and by at most 0.03."], "outcome": "The top is a saddle that was converged on DFT's forces, with a negative curvature along its mode. DFT relaxations from its two sides gave the structures before and after it. Those could stop at 0.05 eV/Å, so either may be a shelf and no true minimum.", "top_above_the_reactants_eV": {"rev-vdW-DF2": 0.56, "r²SCAN+rVV10": 0.54, "optB88-vdW": 0.67, "RPBE": 0.64, "range": "0.13 eV, 22% of their mean size (0.13 eV without RPBE)"}, "reaction_energy_eV": {"rev-vdW-DF2": -0.06, "r²SCAN+rVV10": -0.05, "optB88-vdW": 0.04, "RPBE": 0.03, "range": "0.10 eV, of values near zero (0.10 eV without RPBE)", "signs": "differ"}, "rates": {"about": "By transition-state theory, at kT/h over the highest in free energy of the top and the two sides, with no tunnelling, diffusion or count of equivalent paths. Where two fragments meet, a constant is per site, and is to be multiplied by both coverages. The adsorbate's atoms vibrate harmonically on a rigid slab, with imaginary modes and those under 50 cm⁻¹ raised to that, which understates the entropy of what is loosely bound.", "°C": [200, 300, 400], "forward": {"rev-vdW-DF2_zero_point_change_to_the_top_eV": -0.17, "rev-vdW-DF2_prefactor_over_the_top_at_300_°C_per_s": "1.8e+13", "log10_rate_constant_per_s": {"rev-vdW-DF2": [8.9, 9.8, 10.4], "r²SCAN+rVV10": [9.2, 10.0, 10.5], "optB88-vdW": [7.8, 8.8, 9.6], "RPBE": [8.1, 9.1, 9.8], "range": [1.4, 1.2, 0.9], "range_without_RPBE": [1.4, 1.2, 0.9]}}, "backward": {"rev-vdW-DF2_zero_point_change_to_the_top_eV": -0.01, "rev-vdW-DF2_prefactor_over_the_top_at_300_°C_per_s": "6.5e+12", "log10_rate_constant_per_s": {"rev-vdW-DF2": [6.3, 7.5, 8.3], "r²SCAN+rVV10": [6.5, 7.7, 8.5], "optB88-vdW": [6.2, 7.4, 8.3], "RPBE": [6.3, 7.5, 8.3], "range": [0.3, 0.3, 0.2], "range_without_RPBE": [0.3, 0.3, 0.2]}}}, "in_rev-vdW-DF2": {"apart": {"CH3N(C)CH2CN(CH2)CH3*": "C to 3 Ni; C to 2 Ni; N to 1 Ni; C to 1 Ni", "CH3N(C)CH2CN(CH)CH3*": "C to 3 Ni (×2); C to 2 Ni; N to 1 Ni", "H*": "H to 3 Ni"}, "along_the_path": {"before": {"eV_against_the_top_on_the_structures_mesh": -0.55, "parting_C12–H14_Å": 1.1, "bonded": "C to 3 Ni; C to 2 Ni; N to 1 Ni; C to 1 Ni"}, "top": {"eV_against_the_top_on_the_structures_mesh": 0.0, "parting_C12–H14_Å": 1.68, "bonded": "C to 3 Ni (×2); C to 2 Ni; N to 1 Ni; H to 1 Ni"}, "after": {"eV_against_the_top_on_the_structures_mesh": -0.62, "parting_C12–H14_Å": 2.85, "bonded": "C to 3 Ni; C to 2 Ni (×2); H to 3 Ni"}}, "at_the_top": {"bonds_to_the_slab_Å": {"C1–Ni(s)": [1.85, 1.86, 1.87], "C10–Ni(s)": [1.91, 2.03], "N11–Ni(s)": [2.16], "C12–Ni(s)": [1.88, 2.02, 2.29], "H14–Ni(s)": [1.5]}, "own_bonds_Å": {"C1–N2": 1.36, "N2–C3": 1.46, "N2–C7": 1.48, "C7–C10": 1.54, "C10–N11": 1.42, "N11–C12": 1.42, "N11–C15": 1.48}, "bader_charge_e": -0.74, "bader_charges_e": {"C1": 0.05, "N2": -1.05, "C3": 0.33, "C7": 0.31, "C10": 0.1, "N11": -1.04, "C12": 0.06, "C15": 0.3}, "work_function_eV": {"clean": 5.33, "with_it": 3.47}, "d_band_centre_of_the_bonded_atoms_when_clean_eV": -1.46, "moment_of_the_cell_μB": {"clean": 41.45, "with_it": 38.3}, "largest_move_of_a_slab_atom_Å": 0.15, "wavenumbers_cm-1": "818i 75 84 119 161 180 187 246 253 262 277 317 323 360 407 425 435 470 606 633 677 767 786 870 946 980 1021 1042 1080 1086 1099 1142 1188 1205 1214 1280 1345 1391 1400 1419 1426 1436 1441 1457 1832 2829 2886 2919 2931 2939 2978 3012 3036 3039", "structure_Å": "C1 0.00 0.00 1.24; N2 0.23 0.36 2.53; C3 0.65 -0.65 3.50; H4 0.42 -0.30 4.52; H5 0.10 -1.57 3.30; H6 1.73 -0.85 3.41; C7 0.85 1.70 2.65; H8 1.94 1.58 2.47; H9 0.71 2.07 3.68; C10 0.31 2.67 1.58; N11 -0.72 3.51 2.07; C12 -1.00 4.78 1.49; H13 -1.66 5.35 2.16; H14 0.44 5.64 1.54; C15 -1.57 3.11 3.21; H16 -2.57 3.51 3.06; H17 -1.64 2.01 3.24; H18 -1.15 3.49 4.16; Ni(s) 1.18 -0.83 0.05; Ni(s) -0.07 1.41 0.04; Ni(s) -1.28 -0.80 0.15; Ni(s) 1.26 3.41 0.11; Ni(s) -1.42 3.45 0.03; Ni(s) -2.56 5.61 0.03; Ni(s) -0.03 5.59 0.11"}}, "run_times": ["a search for a fragment's poses with the learned potential PET-MAD (82 atoms): 798 s on 16 vCPUs (AMD EPYC).", "a search for a step's saddles with the learned potential PET-MAD (82 atoms): 1,155 s on 16 vCPUs (AMD EPYC).", "rev-vdW-DF2 search for a saddle and its ends in our DFT code, with the learned potential PET-MAD choosing the steps (82 atoms): 1,397 s on 16 vCPUs (AMD EPYC).", "rev-vdW-DF2 relaxation of a slab in our DFT code (64 atoms): 78 s on 16 vCPUs (AMD EPYC).", "rev-vdW-DF2 single point on a slab in our DFT code, with a search for lower electronic states, 3 runs (64 to 82 atoms): 145 to 169 s each on 16 vCPUs (AMD EPYC, Intel Xeon).", "r²SCAN+rVV10 single point on a slab in our DFT code, with a search for lower electronic states, 2 runs (64 to 82 atoms): 550 to 2,946 s each on 16 vCPUs (Intel Xeon).", "optB88-vdW single point on a slab in our DFT code, with a search for lower electronic states, 2 runs (64 to 82 atoms): 158 to 311 s each on 16 vCPUs (AMD EPYC, Intel Xeon).", "RPBE single point on a slab in our DFT code, with a search for lower electronic states, 2 runs (64 to 82 atoms): 178 to 316 s each on 16 vCPUs (Intel Xeon).", "searches for saddles and their ends with a learned potential, and not DFT (82 atoms): 17 s on one shared H100.", "rev-vdW-DF2 force constants of an adsorbate by finite differences in our DFT code, 3 runs (82 atoms): 851 to 3,037 s each on 16 vCPUs (AMD EPYC, Intel Xeon)."]}